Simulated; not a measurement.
{"formula": "Sb4SiTe7", "space_group": "P-3m1", "property": "Seebeck coefficient against doping and temperature", "of": {"carriers": "electrons"}, "method": {"name": "Boltzmann equation at a constant relaxation time, on HSE06's bands with spin–orbit coupling, as our own script fitted them to its levels and r²SCAN's", "program": "The DFT code and BoltzTraP2 26.3.1", "known_error": "In our tests on five undoped semimetals at 300 K, it had the wrong sign in two, and missed the measured coefficients by 8 to 79 μV/K, while it gave another, Fe₂VAl, a false gap of about 1 eV. In later tests with the DFT code on ScAs and WSi₂, whose bands overlap by over 1 eV, it had the right signs, and missed their small coefficients by up to 7 μV/K. In our tests on 16 doped crystals with gaps under 1 eV in r²SCAN, it missed 66 measured coefficients by 20 μV/K in the median, and nine in ten by under 70. Our checks add no k-points between the lines that a note describes, so a value can occasionally be off by several times what they show, above all where many bands cross near an edge, as in a supercell."}, "notes": ["The undoped values hang on the gap, and the coefficient above all on the assumption that electrons and holes have the same relaxation time.", "Each mass is that of one parabolic band with as many electrons and the same conductivity or Seebeck coefficient. Those are of the electrons alone, and count the undoped crystal's own among them.", "The values without an axis are for grains of all orientations side by side.", "While one sign of carrier conducts, the coefficient depends on how the relaxation time changes with energy, and not on its length. The second set of values has scattering in proportion to the density of states, which in doped crystals missed measurements by more, nearly always falling short, and sometimes had the wrong sign.", "The highest power factor is sought among the dopings of 10¹⁷ to 10²¹ per cm³ that give the coefficient the carriers' own sign, and leave the Fermi level within 0.5 eV of the gap.", "Doping only moves the Fermi level in the static crystal's bands, which is crude at 10²¹ per cm³. Phonon drag and polarons are left out, and whether the crystal can be so doped or so heated isn't calculated.", "The remaining notes are on the crystal's structure and ground state.", "Without spin–orbit coupling, a narrow gap in r²SCAN+rVV10 of a compound of Sb, Te, Hg or Tl can be too wide as well as too narrow.", "With spin–orbit coupling a gap in r²SCAN+rVV10 is usually too narrow, so it needn't be nearer the real one than the gap without."], "caution": "Some of these results are doubtful; see the notes after them.", "structure": {"cell": {"a": 4.247, "c": 24.018}, "sites": [["Sb", "2d", "1/3", "2/3", 0.1505], ["Sb", "2d", "1/3", "2/3", 0.417], ["Si", "1a", 0, 0, 0], ["Te", "1b", 0, 0, 0.5], ["Te", "2c", 0, 0, 0.222], ["Te", "2d", "1/3", "2/3", 0.6544], ["Te", "2d", "1/3", "2/3", 0.9339]], "relaxed_in": "r²SCAN+rVV10", "starting_structure": "a calculated one from the Alexandria database"}, "values": {"net_doping_per_cm3": [1e+18, 1e+19, 1e+20, 1e+21], "seebeck_coefficient_microvolt_per_K": {"300 K": [-222, -134, -60, -46], "600 K": [31, -172, -126, -77], "900 K": [54, -22, -172, -102]}, "seebeck_coefficient_with_scattering_by_density_of_states_microvolt_per_K": {"300 K": [null, -10, -13, 5], "600 K": [48, null, -15, 13], "900 K": [34, 26, -12, null]}, "seebeck_coefficient_by_axis_microvolt_per_K": {"a": {"300 K": [-221, -133, -60, -37], "600 K": [13, -175, -122, -65], "900 K": [32, -40, -166, -89]}, "c": {"300 K": [-254, -175, -59, null], "600 K": [255, null, null, null], "900 K": [null, null, null, null]}}, "conductivity_over_relaxation_time_1e18_per_ohm_m_s": {"300 K": [0.25, 1.5, 7.7, null], "600 K": [0.82, 1.3, 7.2, null], "900 K": [2.5, 2.6, 6.7, null]}, "conductivity_over_relaxation_time_by_axis_1e18_per_ohm_m_s": {"a": {"300 K": [0.36, 2.1, 11, 63], "600 K": [1.1, 1.8, 10, 58], "900 K": [3.4, 3.4, 9.3, 53]}, "c": {"300 K": [0.022, 0.18, 0.97, null], "600 K": [0.19, 0.19, null, null], "900 K": [null, null, null, null]}}, "undoped_seebeck_coefficient_microvolt_per_K": {"300 K": 43, "600 K": 74, "900 K": 62}, "undoped_seebeck_coefficient_with_scattering_by_density_of_states_microvolt_per_K": {"300 K": 99, "600 K": 55, "900 K": 35}, "undoped_seebeck_coefficient_by_axis_microvolt_per_K": {"a": {"300 K": null, "600 K": 54, "900 K": 41}, "c": {"300 K": null, "600 K": 296, "900 K": null}}, "undoped_conductivity_over_relaxation_time_1e18_per_ohm_m_s": {"300 K": null, "600 K": 0.84, "900 K": 2.6}, "undoped_conductivity_over_relaxation_time_by_axis_1e18_per_ohm_m_s": {"a": {"300 K": null, "600 K": 1.2, "900 K": 3.4}, "c": {"300 K": 0.014, "600 K": 0.2, "900 K": null}}, "undoped_carriers_of_each_sign_per_cm3": {"300 K": 1.9e+17, "600 K": 2.9e+18, "900 K": 1.4e+19}, "fermi_level_above_the_conduction_band_bottom_eV": {"300 K": [0.0, 0.07, 0.2, 0.5], "600 K": [-0.05, 0.02, 0.18, 0.47], "900 K": [-0.04, -0.02, 0.14, 0.44]}, "conductivity_mass_in_electron_masses": {"300 K": [0.12, 0.19, 0.36, null], "600 K": [0.24, 0.27, 0.39, null], "900 K": [0.36, 0.36, 0.44, null]}, "seebeck_mass_in_electron_masses": {"300 K": [0.16, 0.24, 0.44, 1.5], "600 K": [0.32, 0.35, 0.52, 1.3], "900 K": [0.49, 0.5, 0.63, 1.2]}, "highest_power_factor_over_relaxation_time_1e10_W_per_m_K2_s": {"300 K": null, "600 K": null, "900 K": null}, "doping_at_that_power_factor_per_cm3": {"300 K": null, "600 K": null, "900 K": null}, "seebeck_coefficient_at_that_power_factor_microvolt_per_K": {"300 K": null, "600 K": null, "900 K": null}, "with_a_coefficient_of_at_least_100_microvolt_per_K": {"highest_power_factor_over_relaxation_time_1e10_W_per_m_K2_s": {"300 K": null, "600 K": null}, "doping_at_that_power_factor_per_cm3": {"300 K": null, "600 K": null}, "seebeck_coefficient_at_that_power_factor_microvolt_per_K": {"300 K": null, "600 K": null}}, "gap_of_these_bands_eV": 0.08}, "ground_state": {"method": "r²SCAN+rVV10", "program": "dft", "energy_above_hull_meV_per_atom": 62, "magnetic_order": "none"}, "notes_on_the_results": {"notes": ["The bands are r²SCAN's, corrected by a fit to HSE06's own levels at 46 k-points. Near the edges the fit misses a point that is left out of it by about 13 meV, on average.", "The bands have a gap of 0.08 eV, against next to no gap or overlap in r²SCAN with spin–orbit coupling. A narrow gap or an overlap can change much with the method, and these results with it. HSE06 was made self-consistent on a thin k-mesh, which can widen a narrow gap by about 0.05 eV.", "The sums count the calculated bands' states within 1.2 eV of the band edges, with BoltzTraP2's limit on the Fermi function's argument (fd._FD_XMAX) set to 60. For the second set, our script finds the mean squared velocity at each energy in bins of 0.005 meV, on up to eight randomly shifted k-meshes.", "BoltzTraP2 interpolated the bands from 706 k-points that symmetry leaves distinct, and misses further points near the edges by about 2 meV. The crystal's lattice planes lie up to 24.0 Å apart, so each k-point near a band edge was put on a line of 16 across the zone, at right angles to those planes. As a check, the sums were repeated with lines of half as many, and with a Fourier series that is smoother from one line to the next, and on a coarser mesh of the interpolated bands, each time with other random shifts. That changes the given tables of Seebeck coefficients and conductivities by 5% or less, with a coefficient's size taken as at least 86 μV/K and at most 500. Any that it changes by over 5%, or doesn't give, is null, as is an axis's coefficient wherever its conductivity is. So is any mass or power factor that rests on one, or itself changes by over 10%, or whose best doping isn't settled.", "The undoped crystal's own electrons and holes change the coefficient by 10 μV/K or more up to 10¹⁸ per cm³ at 300 K, up to 10¹⁹ at 600 K and up to 10²⁰ at 900 K, and the second set's often at heavier doping and lower temperature too. Those values, of which some even have their sign reversed, hang on the gap, and on giving electrons and holes the same relaxation time."]}, "run_times": {"this_property": ["r²SCAN single point (12 atoms, 27 k-points): 6 s on 4 vCPUs (Intel Xeon 6975P-C).", "r²SCAN single point (12 atoms, 144 k-points): 9 s on 16 vCPUs (AMD EPYC).", "r²SCAN single point with band energies, 4 runs (12 atoms, 144 k-points): from 14 s (bands at 9 k-points) to 27 s (bands at 72 k-points) on 4 vCPUs, summing to 85 s.", "r²SCAN single point with band energies (12 atoms, 144 k-points, bands at 7 k-points): 3 s on one H100 GPU.", "r²SCAN+SOC single point with band energies, 10 runs (12 atoms, 98 k-points): from 18 s (bands at 19 k-points) to 2.8 min (bands at 75 k-points) on 16 vCPUs, summing to 16 min.", "r²SCAN+SOC single point with band energies, 3 runs (12 atoms, 98 k-points): from 22 s (bands at 10 k-points) to 67 s (bands at 79 k-points) on 16 vCPUs (AMD EPYC), summing to 2.3 min.", "Gaussian-process model of a hybrid's correction to the bands, 4 runs: 1 s each on 4 vCPUs (AMD EPYC), summing to 4 s.", "HSE06+SOC single point with band energies, 6 runs (12 atoms, 16 k-points, light settings): from 91 s to 2.0 min (both of those: bands at 6 k-points) on 32 vCPUs (AMD EPYC), summing to 11 min.", "BoltzTraP2, band interpolation and Boltzmann transport, 4 runs (12 atoms, 12 bands): from 29 s (358 irreducible k-points) to 74 s (706 irreducible k-points) on 4 vCPUs (AMD EPYC), summing to 3.7 min.", "Together these used 11 vCPU-hours and 3 s of an H100."]}}